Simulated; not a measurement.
{"formula": "MnIr3", "space_group": "I4/mmm", "property": "electric field gradients and quadrupole couplings", "method": {"name": "r²SCAN", "program": "dft", "known_error": "These runs use the DFT code's usual PAW data, as the ground state did."}, "notes": ["The gradients are for atoms at rest. Vzz is the tensor's principal value of largest size. A coupling is the size of eQVzz/h, for the isotope's tabulated quadrupole moment Q (Stone, IAEA, INDC(NDS)-0833, 2021). A site's number counts its element's sites in the structure's order.", "Spin–orbit coupling is left out, which can move the gradients at and beside Ir. In our tests it moved some heavy elements' by next to nothing, and Bi's in Bi₂Se₃ by over half.", "The gradients are those of the magnetic state, whose order, uneven filling of the orbitals or slight distortion can give a site a gradient or an asymmetry that the structure's symmetry forbids. Where it makes a site's atoms differ, the largest is given. An NQR line leaves out the hyperfine field of that order, which would split it.", "The remaining notes are on the crystal's structure and ground state.", "r²SCAN can give a metal moments that are too large, or that the real one lacks, and can choose the wrong order."], "caution": "Some of these results are doubtful; see the notes after them.", "values": {"sites": {"Mn": {"Vzz_1e21_V_per_m2": -0.79, "asymmetry": 0.0, "isotope": "55Mn", "quadrupole_coupling_size_MHz": 6.34, "highest_NQR_line_MHz": 1.9}, "Ir1": {"Vzz_1e21_V_per_m2": 3.0, "asymmetry": 0.07, "Vzz_axis": "at right angles to c", "isotope": "191Ir", "quadrupole_coupling_size_MHz": 59.2, "highest_NQR_line_MHz": 29.6}, "Ir2": {"Vzz_1e21_V_per_m2": 5.29, "asymmetry": 0.0, "Vzz_axis": "along c", "isotope": "191Ir", "quadrupole_coupling_size_MHz": 104, "highest_NQR_line_MHz": 52.2}, "Ir3": {"Vzz_1e21_V_per_m2": -7.64, "asymmetry": 0.0, "Vzz_axis": "along c", "isotope": "191Ir", "quadrupole_coupling_size_MHz": 151, "highest_NQR_line_MHz": 75.4}}}, "structure": {"cell": {"a": 3.809, "c": 15.359}, "sites": [["Mn", "4e", 0, 0, 0.1237], ["Ir", "4c", 0, 0.5, 0], ["Ir", "4d", 0, 0.5, 0.25], ["Ir", "4e", 0, 0, 0.3744]], "relaxed_in": "r²SCAN", "starting_structure": "a calculated one from the Alexandria database"}, "ground_state": {"method": "r²SCAN", "program": "dft", "energy_above_hull_meV_per_atom": 12, "magnetic_order": "antiferromagnetic"}, "notes_on_the_results": {"notes": ["At Ir1, a coarser mesh of k-points changes the gradient by 7%.", "By Löwdin's projections in the DFT code, Ir1's d orbitals hold 7.95 electrons, and dxy + dx²−y² − (dxz + dyz)/2 − dz² is −0.05, with z along the axis of Vzz; Ir2's d orbitals hold 7.96 electrons, and dxy + dx²−y² − (dxz + dyz)/2 − dz² is −0.02, with z along the axis of Vzz; Ir3's d orbitals hold 7.94 electrons, and dxy + dx²−y² − (dxz + dyz)/2 − dz² is +0.06, with z along the axis of Vzz. These counts move charge from anions to cations, so they compare only between sites with like neighbours, and to about 0.03 electron. A positive imbalance makes Vzz more positive, but uneven p orbitals, which aren't counted, often outweigh it.", "The gradient at Ir1, Ir2 and Ir3 is less sure than the known error says.", "At Mn, a coarser mesh of k-points may change the gradient by up to a quarter, or by 0.04 × 10²¹ V/m² where it is small."]}, "run_times": {"this_property": ["r²SCAN single point with electric field gradients (8 atoms, 3,888 k-points, spin-polarised): 2.3 min on 16 vCPUs (Intel Xeon).", "r²SCAN single point with electric field gradients on a coarser k-mesh as a check (8 atoms, 1,728 k-points, spin-polarised): 4.6 min on 4 vCPUs (Intel Xeon).", "r²SCAN single point (8 atoms, 800 k-points, spin-polarised): 1.9 min on 4 vCPUs (AMD EPYC).", "Together these used 63 vCPU-minutes."]}}